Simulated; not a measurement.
{"formula": "LiBiZnO4", "space_group": "Imma", "property": "spin–orbit splittings at the band edges", "method": {"name": "r²SCAN with spin–orbit coupling", "program": "dft", "known_error": "In our tests on 11 semiconductors with no atom heavier than tellurium, r²SCAN's split-off energies were typically 5% under the measured ones (in Carrier and Wei, arXiv:cond-mat/0403409), while its gaps are usually too narrow, and its spin splittings have had only one test against measurement (Sakano et al., arXiv:1205.3005)."}, "notes": ["The bands, and so the gap, were made self-consistent with spin–orbit coupling, with no atom moved.", "The crystal has an inversion, which with time reversal keeps every level twofold, so no band's spins are split.", "The remaining notes are on the crystal's structure and ground state.", "The gap of an oxide of Zn, Cd, In or tetravalent Sn in r²SCAN is often half the real one."], "values": {"r²SCAN_gap_without_the_coupling_eV": 0.81, "r²SCAN_gap_with_the_coupling_eV": 0.84, "valence_top_at": "Γ", "conduction_bottom_at": "Γ", "valence_spin_splitting_meV": 0, "valence_spin_splitting_coefficient_α_eV_Å": 0, "conduction_spin_splitting_meV": 0, "conduction_spin_splitting_coefficient_α_eV_Å": 0}, "structure": {"cell": {"a": 6.084, "b": 6.474, "c": 8.74}, "sites": [["Li", "4e", 0, 0.25, 0.6401], ["Bi", "4a", 0, 0, 0], ["Zn", "4c", 0.25, 0.25, 0.25], ["O", "8h", 0, 0.0244, 0.2339], ["O", "8i", 0.2354, 0.25, 0.0023]], "relaxed_in": "r²SCAN", "starting_structure": "a calculated one from the Alexandria database"}, "ground_state": {"method": "r²SCAN", "program": "dft", "energy_above_hull_meV_per_atom": 33, "magnetic_order": "none"}, "notes_on_the_results": {"notes": ["Without the coupling, neither edge is a threefold level that lies clear of the other bands, so no split-off energy is given."]}, "run_times": {"this_property": ["r²SCAN+SOC single point with band energies (14 atoms, 108 k-points, with a search for the band edges over many further k-points): 12 s on 16 vCPUs (Intel Xeon)."]}}